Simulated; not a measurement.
{"formula": "Cd2OSe", "space_group": "I-42d", "property": "point defect", "of": {"defect": "interstitial H"}, "method": {"name": "r²SCAN supercell at one k-point, searched from several starting structures in PBEsol, relaxed in VASP, given its energies by single points in our DFT code, corrected for its size, and set against HSE06's band edges", "program": "VASP 6.6.1 for the supercells' structures, with our DFT code for their energies, our DFT code for the band edges and the permittivity, and pydefect 0.10.1 for the correction", "known_error": "Hydrogen's levels were 0.07 eV from measured ones on average in eight semiconductors; formation energies were 0.5 eV off for Schottky and Frenkel pairs, nearly all in halides, and a like calculation of neutral oxygen vacancies was 0.8 eV off. All those tests but the oxygen vacancies' had VASP's energies for the supercells, and not our DFT code's. The cells weren't relaxed again in our DFT code, which would usually change the energies only slightly."}, "notes": ["Only its likeliest places were calculated, so a lower one may have been missed. Only the nearest neighbours are listed, so longer bonds may be left out.", "The remaining notes are on the crystal's structure and ground state.", "The gap of an oxide of Zn, Cd, In or tetravalent Sn in r²SCAN is often half the real one."], "caution": "Some of these results are doubtful; see the notes after them.", "values": {"host_band_gap_eV": 0.84, "stable_charges": [1, 0], "transition_levels": [{"charges": "+1/0", "above_valence_band_eV": 0.83, "below_conduction_band_eV": 0.01, "kind": "shallow donor"}], "formation_energy_with_fermi_level_at_valence_band_top_eV": {"+1": -0.68, "0": 0.15}, "formation_energy_with_fermi_level_in_mid_gap_eV": -0.26, "growth_for_these_energies": {"favours_the_defect": "most", "chemical_potentials_from_elements_at_0_K_eV": {"H": -0.71}, "in_equilibrium_with": ["H₂ gas at 1000 K and 1 bar"]}}, "structure": {"cell": {"a": 5.609, "c": 10.962}, "sites": [["Cd", "8d", 0.1815, 0.25, 0.125], ["O", "4a", 0, 0, 0], ["Se", "4b", 0, 0, 0.5]], "relaxed_in": "r²SCAN", "starting_structure": "a calculated one from the Alexandria database"}, "ground_state": {"method": "r²SCAN", "program": "our DFT code", "energy_above_hull_meV_per_atom": 84, "magnetic_order": "none"}, "notes_on_the_results": {"notes": ["Charges from +1 to −1 were calculated, in a supercell of 48 atoms whose images lie 10.4 Å apart. There, at one mean-value k-point, away from Γ, VASP relaxed ten defect structures with PBEsol, and then, with r²SCAN, the best at each charge that the defect held. A relaxation stops, often at its first step in the second functional, once it is predicted to gain under 4 meV more in the first or 8 meV in the second, and that gain is counted. One that runs out of steps may have up to 50 meV left. The size correction (after Kumagai and Oba) uses a static permittivity of 12.2 to 12.7 by axis, from our DFT code's perturbation theory with r²SCAN. That functional gives this crystal a direct gap of only 0.29 eV, so the permittivity is a rough one, from a coarse k-mesh that avoids the points of high symmetry.", "Aligned by the mean electrostatic potential, HSE06's valence-band top lies 0.36 eV below r²SCAN's, and its conduction-band bottom 0.19 eV above r²SCAN's, whose gap is 0.28 eV with the supercell's settings. Unless it is said below, a deep level stays put while those edges move, so its depth changes by that edge's shift.", "The formation energies and levels are from single points in our DFT code with r²SCAN, at the same k-point, on the structures that VASP relaxed: the perfect cell's and the defect's at charges of +1, 0 and −1. The elements' energies are our DFT code's too, as the chemical potentials are. The structures, the spins, the orbitals that decide which states count and the band masses are VASP's. So are r²SCAN's own gap and band edges above.", "The level (+1/0) is shallow: no deeper state of its electron was found by a search that began in PBEsol, and a hydrogen-like model with a calculated band mass of 0.092 free-electron masses binds it by under 0.01 eV.", "At a charge of +1, it has 1 O at 0.97 Å, and one Cd atom has moved 0.9 Å away from it.", "With the Fermi level at the valence-band top, the formation energy is 3.55 eV at a charge of −1. By these runs that charge is never stable, and in a larger cell the defect may not keep it.", "H₂ is taken as no richer than at 1000 K and 1 bar, and all else is at 0 K. Steam and hydrogen's other gaseous compounds are counted only as solids at 0 K, so in a crystal that hydrogen reduces easily the true formation energy is higher. With the Fermi level less than 0.68 eV above the valence-band top its energy is below zero, so it would form until it had pushed the Fermi level back."]}, "run_times": {"this_property": ["Our DFT code, r²SCAN single point, 5 runs: from 8 s (8 atoms, 75 k-points) to 2.0 min (49 atoms, 1 k-point, spin-polarised) on 4 vCPUs (Intel Xeon), summing to 4.1 min.", "Our DFT code, HSE06 single point (8 atoms, 5×5×5 k-mesh): 34 s on 16 vCPUs (AMD EPYC).", "Our DFT code, HSE06 single point with band energies (8 atoms, 5×5×5 k-mesh, bands at 3 k-points): 47 s on 16 vCPUs (AMD EPYC).", "Our DFT code, r²SCAN single point with band energies (8 atoms, 5×5×5 k-mesh, bands at 4 k-points): 7 s on 4 vCPUs (AMD EPYC).", "Our DFT code, r²SCAN DFPT permittivity and Born charges with their ground state (8 atoms, 75 k-points): 7.1 min on 4 vCPUs (Intel Xeon 6975P-C).", "Our DFT code, r²SCAN DFPT Γ-point phonons with their ground state (8 atoms, 75 k-points): 57 min on 4 vCPUs (Intel Xeon Platinum 8375C).", "pydefect, finite-size charge corrections, 10 runs: 2 to 3 s each on 4 vCPUs, summing to 22 s.", "Its runs, timed or not, include those on the perfect crystal, and any on an element, but not those behind its hull of competing phases."]}}